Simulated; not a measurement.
{"formula": "Hf2Ni9Sn", "space_group": "P4/mmm", "property": "orbital make-up of the electronic states", "method": {"name": "r²SCAN, with Löwdin's projections of the states", "program": "our DFT code", "known_error": "In our tests on 61 crystals, our DFT code and VASP agreed within 0.05 eV on a centre and 1 point on a share nine times in ten, but another choice of orbitals often changes a share by 10 to 60% of itself, and typically moves a centre by 0.1 eV, or by 0.3 for an early metal's d and 0.7 for a metal's p."}, "notes": ["Our DFT code projects the states on free atoms' orbitals, made orthogonal by Löwdin's method, and our own script averages over energy, so counts and shares are approximate.", "A shell's centre is the mean energy of the middle 80% of its filled states, over all its element's atoms, and its marks are the means around their 10% and 90% points. Its count includes its share of the bonds, so a formally empty shell has one too.", "Energies are from the Fermi level, and states are counted down to −12 eV, or −17 for Hf 5d, Sn 5s and Sn 5p. A shell may have gaps between its marks, so its centre is a mean and needn't be a level. Weight in a distant band can pull a mark far out, and the centre too.", "Densities of states are of both spins, and are converged to about 5%, except beside narrow peaks and in dips. Those at the Fermi level are averaged over about 0.1 eV, so beside a steep edge they take in its tail.", "The rest of the states lies in shells that aren't named, such as most elements' outer s, or in no orbital, as between the atoms. Most metals' empty p shells aren't projected on, so their neighbours' counts and shares take in part of that weight.", "These states are calculated without spin–orbit coupling, which would split Hf 5d and Sn 5p."], "structure": {"cell": {"a": 3.695, "c": 11.048}, "sites": [["Hf", "2g", 0, 0, 0.3331], ["Ni", "1c", 0.5, 0.5, 0], ["Ni", "2e", 0, 0.5, 0.5], ["Ni", "2h", 0.5, 0.5, 0.3322], ["Ni", "4i", 0, 0.5, 0.167], ["Sn", "1a", 0, 0, 0]], "relaxed_in": "r²SCAN", "starting_structure": "a calculated one from the Alexandria database"}, "values": {"filled_shells": {"Hf 5d": {"electrons_per_atom": 3.3, "centre_eV": -3.32, "lower_mark_eV": -5.1, "upper_mark_eV": -1.3}, "Ni 3d": {"electrons_per_atom": 8.9, "centre_eV": -2.06, "lower_mark_eV": -3.7, "upper_mark_eV": -0.8}, "Sn 5s": {"electrons_per_atom": 1.4, "centre_eV": -8.75, "lower_mark_eV": -10.8, "upper_mark_eV": -3.1}, "Sn 5p": {"electrons_per_atom": 3.0, "centre_eV": -4.71, "lower_mark_eV": -7.1, "upper_mark_eV": -1.9}}, "states_at_the_fermi_level_per_eV_per_atom": 0.15, "mean_states_per_eV_per_atom_in_ranges_from_the_fermi_level": {"−1.5 to 0 eV": 1.55, "−0.3 to 0 eV": 0.22, "0 to 0.3 eV": 0.16, "0 to 1.5 eV": 0.53}, "shares_at_the_fermi_level_percent": {"Ni 3d": 58, "Sn 5p": 14, "Hf 5d": 9, "Sn 5s": 1, "the rest": 18}, "states_at_the_fermi_level_per_eV_per_atom_of_its_element": {"Hf 5d": 0.08, "Ni 3d": 0.12, "Sn 5s": 0.015, "Sn 5p": 0.26}}, "ground_state": {"method": "r²SCAN", "program": "our DFT code", "energy_above_hull_meV_per_atom": 10, "magnetic_order": "none"}, "notes_on_the_results": {"notes": ["Within 1.5 eV of the Fermi level the density of states, per eV and atom and averaged over about 0.1 eV, is highest (3.16) at −1.40 eV. Within 1.5 eV of the Fermi level it is lowest (0.15) at −0.05 eV."]}, "run_times": {"this_property": ["Our DFT code, r²SCAN single point with density of states (12 atoms, 400 k-points, 1,944-point k-mesh for the density of states): 38 s on 16 vCPUs (AMD EPYC)."]}}